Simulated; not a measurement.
{"formula": "K2CePuO4", "space_group": "P2/m", "property": "effective masses", "method": {"name": "r²SCAN+U without spin–orbit coupling or phonons, as the bare bands' conductivity masses, averaged over each edge's carriers at 300 K", "program": "The DFT code and BoltzTraP2 26.3.1"}, "notes": ["A carrier's mass is the harmonic mean over directions.", "The distance to the next band is the least at one k-point, among the states within 0.1 eV of the edge.", "A density-of-states mass is that of one band with both spins which would hold as many carriers.", "The moments are held in their order, which a real crystal may have lost at 300 K. Another order, even of nearly the same energy, can halve or double a heavy mass.", "Values are capped at 50 mₑ. A heavier mass is only rough, and the interpolation's noise can make it far too light.", "These masses can depend strongly on the U, and with the same U two codes differed by a quarter in one of our tests. Real carriers in such a crystal may hop as small polarons, which are left out.", "In reality an actinide's 5f bands are much changed by spin–orbit coupling and by correlation, which are left out, so the figures for any edge that is made of them are only a rough guide.", "Coordinates of k are in the reciprocal axes of the conventional cell.", "The remaining notes are on the crystal's structure and ground state.", "A partly filled 5f shell has several states in r²SCAN, and a calculation can end in one that is up to 0.1 eV per atom above the lowest, with another gap and another ranking of the magnetic orders.", "r²SCAN puts the filled 5f levels of plutonium too high and the empty ones too low, so the real gap may be much wider than r²SCAN's, as it was by 1.5 to 2 eV in our tests of three dioxides.", "r²SCAN+U can choose the wrong magnetic order, or give one to a crystal that really has none."], "caution": "Some of these results are doubtful; see the notes after them.", "values": {"electron_mass_mₑ": 9.7, "electron_masses_by_direction_mₑ": {"at 4° from a": 5.9, "along b": 8.6, "at 4° from the normal to the ab plane": 46}, "electron_density_of_states_mass_mₑ": 7.2, "effective_density_of_conduction_states_at_300_K_per_cm3": 4.9e+20, "conduction_bottom_at": "zone-boundary point k = (0, 0.5, 0)", "distance_to_the_next_conduction_band_of_its_spin_eV": 0.08, "distance_to_the_conduction_bottom_of_the_other_spin_eV": 0.53, "hole_mass_mₑ": 16, "hole_masses_by_direction_mₑ": {"along a": 8.2, "along b": 18, "normal to the ab plane": "over 50"}, "hole_density_of_states_mass_mₑ": 18, "effective_density_of_valence_states_at_300_K_per_cm3": 2e+21, "valence_top_at": "Γ", "distance_to_the_next_valence_band_of_its_spin_eV": 0.0, "distance_to_the_valence_top_of_the_other_spin_eV": "over 3"}, "structure": {"cell": {"a": 6.301, "b": 3.618, "c": 6.557, "beta": 108.88}, "sites": [["K", "1a", 0, 0, 0], ["K", "1e", 0.5, 0.5, 0], ["Ce", "1f", 0, 0.5, 0.5], ["Pu", "1g", 0.5, 0, 0.5], ["O", "2m", 0.234, 0, 0.6928], ["O", "2n", 0.2736, 0.5, 0.3101]], "relaxed_in": "r²SCAN+U (U = 1 eV on Ce)", "starting_structure": "a calculated one from the Alexandria database"}, "ground_state": {"method": "r²SCAN+U", "program": "dft", "energy_above_hull_meV_per_atom": 0, "magnetic_order": "ferromagnetic", "kind_of_order_is_decided_in_this_method": false}, "notes_on_the_results": {"notes": ["Holes, whose edge lies at Γ: 8.16 mₑ along a, 17.6 along b and 210 normal to the ab plane, with a harmonic mean of 16.3. Their density-of-states mass, that of one band with both spins which would hold as many carriers as all their valleys do, is 18.3 mₑ. At the edge's own wavevector, the next band of its spin lies 0.05 eV lower. Among the states within 0.1 eV of the edge, that vertical distance falls to zero. The other spin's edge lies about 3.23 eV lower.", "HSE06 puts the conduction bottom at Γ, so the electrons' masses may differ from these.", "The gap of these bands, 0.84 eV, is well under HSE06's, 2.37, so their edges may be other states than the real ones, or have other shapes.", "The conduction band may be cerium's 4f, which r²SCAN misplaces.", "The remaining notes are on the crystal's structure and ground state.", "The ground state's moments on plutonium are the spins alone, without the orbital moments that spin–orbit coupling brings. The real moments on plutonium, and their order, may be quite different, or they may vanish.", "The magnetic order is undecided, since the lowest states are too close to rank with confidence."], "on_the_method": {"known_error": "We have no test on magnets or on bands as narrow as its electrons' and holes', whose masses depend strongly on the functional and the U, and whose real carriers often hop as small polarons."}}, "run_times": {"this_property": ["r²SCAN+U single point with band energies, 5 runs (8 atoms, 384 k-points, spin-polarised): from 47 s (bands at 320 k-points) to 1.7 min (bands at 295 k-points) on 16 vCPUs (Intel Xeon), summing to 6.0 min.", "BoltzTraP2, band interpolation and Boltzmann transport (8 atoms, 8 bands, 507 irreducible k-points): 11 s on 4 vCPUs (Intel Xeon).", "Together these used 96 vCPU-minutes."]}}